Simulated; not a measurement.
{"step": "C2H4* → 2 CH2*", "face": "tetragonal MoSi₂(112)", "about": "Part of a network of reactions for the thermal atomic layer deposition of MoSi2 on itself. The slab was cut from the crystal at rev-vdW-DF2's lattice (a = 3.215, c = 7.867 Å), and is 8.3 Å thick, with its lowest 57% of atoms held and Si outermost. In rev-vdW-DF2 it had the lowest surface energy of 19 endings of 9 low-index faces that aren't polar, each in its smallest cell, at chemical potentials midway between those of the film's equilibria with its two neighbouring solids. In rev-vdW-DF2's tests of this slab with Cl, CO and an adatom, a finer k-mesh than the energies' moved an energy of adsorption by up to 0.02 eV (1.8%), a wider cell (where the site was the same) by 0.03 eV (2.3%), and more held layers by 0.09 eV (7.4%), where the percentages are of those energies' mean size. Its outer atoms shift off their symmetric places, in patterns that lie within 0.02 eV a cell of one another. The film is taken to be this form of the crystal, though it may grow in another, or be amorphous.", "method": "Plane-wave PAW DFT in our DFT code. rev-vdW-DF2 made the structures and vibrations, from starts that learned potentials proposed, and r²SCAN+rVV10, optB88-vdW and RPBE are single points on those structures. optB88-vdW is close kin to rev-vdW-DF2, so their agreement shows little, and RPBE has no dispersion, so it binds large fragments too weakly. A star marks what is adsorbed. Each fragment is alone in its cell on a clean face, where a film that grows is crowded and rough. Energies are electronic, with no zero-point energy unless they say so. The slab is Mo24Si60, with its lowest 48 atoms held, in a cell of 1.24 nm² by 25 Å, with a dipole correction. Its k-mesh is 2×2 shifted for structures and 3×3 for energies, which are extrapolated from a Gaussian smearing of 0.2 eV. Each energy had a search for lower electronic states. rev-vdW-DF2's also tested for a magnet, and the other methods have spin only where it found one. Wavenumbers are with the slab held still, so by the reduced mass the stretch of a bond to one of its atoms is too low, by up to about half where that atom is much the lighter. Reactants and products are each at their lowest found, and apart, from runs that aren't among those timed here. Free molecules and solids were relaxed in rev-vdW-DF2 too, in cells and meshes of their own, and each method has one cutoff for them and the slab. Atoms count as bonded within 1.22 times the sum of their covalent radii plus 0.1 Å, and hollows of different stacking aren't told apart.", "search": "The learned potential PET-MAD began 18 scans and 40 guesses with the bonds half made, and refined the lowest, which it also tried at 24 other places. Another learned potential climbed from 32 copies of the lowest tops. DFT tried 2 of the lowest paths, and a lower one may exist. Moves between sites and conformers are taken to be faster than the step. One calculator jumped between all these structures, which is the likely cause of any warning on its trajectory's energy.", "known_errors": ["Against 15 barriers of small molecules on Ru, Rh, Ir and NiAl, derived from measurements (three are those of functionals that match molecular beams, one of them RPBE), the mean absolute error was 0.41 eV (46% of the mean size) in rev-vdW-DF2, 0.50 (55%) in r²SCAN+rVV10, 0.35 (39%) in optB88-vdW and 0.16 (18%) in RPBE. On average rev-vdW-DF2 put the 7 from the gas 0.56 eV (77%) too low, the 5 splittings on the surface 0.29 eV (31%) too low and the 3 recombinations 0.28 eV (22%) too high. In rev-vdW-DF2, 29 differences between them of over 0.2 eV (0.87 on average) were 58% off, and 86% had the right sign. So rev-vdW-DF2 missed our pass mark (0.2 eV and 25%, with differences under 50% off and 85% right in sign). RPBE met it. Trends between faces are barely tested. No measured case had a halogen, a precursor or a large ligand, or was on Mo or a silicide.", "A random 162 steps were searched again on PET-MAD alone, about three times as hard and from another seed. In rev-vdW-DF2 its top was over 0.1 eV lower (about 14% of a typical barrier) in 24, and that much higher in 11. Only 10 of the lower ones were converged saddles that lead to the products, and those were at most 0.5 eV lower.", "As a test of the program alone, VASP made r²SCAN+rVV10 single points on the same structures for 1099 steps of smaller fragments without spin. Its barriers differed from our DFT code's by a mean 0.004 eV (0.6% of their mean size), and by at most 0.03."], "outcome": "The top is a saddle that was converged on DFT's forces, with a negative curvature along its mode. DFT relaxations from its two sides gave the structures before and after it. Those could stop at 0.05 eV/Å, so either may be a shelf and no true minimum.", "top_above_the_reactants_eV": {"rev-vdW-DF2": 1.62, "r²SCAN+rVV10": 1.66, "optB88-vdW": 1.62, "RPBE": 1.66, "range": "0.04 eV, 2% of their mean size (0.04 eV without RPBE)"}, "top_above_the_free_molecule_eV": {"rev-vdW-DF2": 0.3, "r²SCAN+rVV10": 0.15, "optB88-vdW": 0.33, "RPBE": 0.95, "range": "0.80 eV, 185% of their mean size (0.18 eV without RPBE)", "signs": "agree"}, "reaction_energy_eV": {"rev-vdW-DF2": 0.15, "r²SCAN+rVV10": 0.08, "optB88-vdW": 0.15, "RPBE": 0.22, "range": "0.14 eV, 93% of their mean size (0.07 eV without RPBE)", "signs": "agree"}, "rates": {"about": "By transition-state theory, at kT/h over the highest in free energy of the top and the two sides, with no tunnelling, diffusion or count of equivalent paths. Where two fragments meet, a constant is per site, and is to be multiplied by both coverages. The adsorbate's atoms vibrate harmonically on a rigid slab, with imaginary modes and those under 50 cm⁻¹ raised to that, which understates the entropy of what is loosely bound.", "°C": [200, 300, 400], "forward": {"rev-vdW-DF2_zero_point_change_to_the_top_eV": -0.09, "rev-vdW-DF2_prefactor_over_the_top_at_300_°C_per_s": "1.1e+13", "log10_rate_constant_per_s": {"rev-vdW-DF2": [-3.4, -0.4, 1.6], "r²SCAN+rVV10": [-3.9, -0.8, 1.3], "optB88-vdW": [-3.4, -0.5, 1.6], "RPBE": [-3.8, -0.8, 1.3], "range": [0.5, 0.4, 0.3], "range_without_RPBE": [0.5, 0.4, 0.3]}}, "backward": {"rev-vdW-DF2_zero_point_change_to_the_top_eV": -0.02, "rev-vdW-DF2_prefactor_over_the_top_at_300_°C_per_s": "1.7e+13", "log10_rate_constant_per_s": {"rev-vdW-DF2": [-2.3, 0.4, 2.4], "r²SCAN+rVV10": [-3.5, -0.6, 1.5], "optB88-vdW": [-2.4, 0.4, 2.4], "RPBE": [-2.0, 0.7, 2.6], "range": [1.5, 1.3, 1.1], "range_without_RPBE": [1.2, 1.0, 0.9]}}, "from_the_gas": {"about": "Of an ideal gas that is trapped at every collision, and then either leaves or takes this step, on 15 sites a nm².", "collisions_per_site_and_s_at_10_Pa": [15000.0, 14000.0, 13000.0], "log10_chance_per_collision": {"rev-vdW-DF2": [-7.1, -6.5, -6.0], "r²SCAN+rVV10": [-5.5, -5.1, -4.9], "optB88-vdW": [-7.4, -6.7, -6.2], "RPBE": [-14.0, -12.2, -10.9], "range": [8.5, 7.1, 6.0], "range_without_RPBE": [1.9, 1.6, 1.3]}}}, "in_rev-vdW-DF2": {"apart": {"C2H4*": "C to 1 Si (×2)", "CH2*": "C to 2 Si"}, "along_the_path": {"before": {"eV_against_the_top_on_the_structures_mesh": -0.68, "parting_C1–C4_Å": 1.57, "bonded": "C to 1 Si (×2)"}, "top": {"eV_against_the_top_on_the_structures_mesh": 0.0, "parting_C1–C4_Å": 2.18, "bonded": "C to 1 Mo and 1 Si; C to 1 Si"}, "after": {"eV_against_the_top_on_the_structures_mesh": -1.33, "parting_C1–C4_Å": 3.32, "bonded": "C to 1 Mo and 1 Si; C to 2 Si"}}, "at_the_top": {"bonds_to_the_slab_Å": {"C1–Si(s)": [1.84], "C1–Mo(s)": [2.6], "C4–Si(s)": [1.86]}, "own_bonds_Å": {"C1–H2": 1.09, "C1–H3": 1.09, "C4–H5": 1.1, "C4–H6": 1.09}, "bader_charge_e": -1.5, "bader_charges_e": {"C1": -0.89, "H2": 0.05, "H3": 0.05, "C4": -0.78, "H5": 0.04, "H6": 0.04}, "work_function_eV": {"clean": 4.58, "with_it": 4.25}, "d_band_centre_of_the_bonded_atoms_when_clean_eV": -0.28, "largest_move_of_a_slab_atom_Å": 0.22, "wavenumbers_cm-1": "99i 129 189 240 404 590 620 660 882 897 988 1007 1309 1334 2975 3011 3064 3097", "structure_Å": "C1 0.00 0.00 1.32; H2 0.60 -0.57 2.04; H3 -0.73 0.65 1.81; C4 1.58 1.49 1.47; H5 0.93 2.19 2.01; H6 2.08 0.79 2.14; Mo(s) 0.77 0.76 -1.04; Si(s) -0.70 -1.08 0.01; Si(s) 2.69 2.13 0.13"}}, "notes": ["No barrier was sought between the gas and its adsorbed state."], "run_times": ["a search for a fragment's poses with the learned potential PET-MAD (90 atoms): 191 s on 16 vCPUs (AMD EPYC).", "a search for a step's saddles with the learned potential PET-MAD (90 atoms): 1,101 s on 16 vCPUs (AMD EPYC).", "rev-vdW-DF2 search for a saddle and its ends in our DFT code, with the learned potential PET-MAD choosing the steps (90 atoms): 801 s on 16 vCPUs (AMD EPYC).", "rev-vdW-DF2 relaxation of a slab in our DFT code (84 atoms): 23 s on 16 vCPUs (AMD EPYC).", "rev-vdW-DF2 single point on a slab in our DFT code, with a search for lower electronic states, 3 runs (84 to 90 atoms): 16 to 388 s each on 16 vCPUs (AMD EPYC).", "r²SCAN+rVV10 single point on a slab in our DFT code, with a search for lower electronic states, 2 runs (84 to 90 atoms): 92 to 153 s each on 16 vCPUs (AMD EPYC).", "optB88-vdW single point on a slab in our DFT code, with a search for lower electronic states, 2 runs (84 to 90 atoms): 29 to 57 s each on 16 vCPUs (AMD EPYC).", "RPBE single point on a slab in our DFT code, with a search for lower electronic states, 2 runs (84 to 90 atoms): 41 to 52 s each on 16 vCPUs (AMD EPYC).", "searches for saddles and their ends with a learned potential, and not DFT (90 atoms): 23 s on one shared H100.", "rev-vdW-DF2 force constants of an adsorbate by finite differences in our DFT code (90 atoms): 575 s on 16 vCPUs (AMD EPYC)."]}